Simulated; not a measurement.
{"formula": "C14H12FNO2", "space_group": "Pc", "property": "relaxed structure and formation energy", "method": {"name": "r²SCAN+rVV10", "program": "dft", "known_error": "On molecular and organic crystals with hydrogen in our tests, none with a Hubbard U, it put 14 formation energies 0.1 eV per atom below their measured enthalpies, and made volumes 5% too small, on average. Its competing phases and elements may have used any of our builds. Put on one zero, their energies agreed within 0.13 meV per atom in nine of ten, but about one magnetic run in fifty ended in another state."}, "notes": ["The hull is built from a list of measured and predicted phases of these elements, in the same method. Most of those were relaxed by a learned potential and then loosely by DFT, which in a few left the potential's cell as it was.", "The formation energy leaves out zero-point energy, which matters with so much hydrogen.", "The cohesive energy is relative to free atoms, and not to free molecules.", "An organic compound can lie far above the hull and still keep, since its bonds change only over high barriers.", "The groups are judged by their atoms' distances, and leave out bonds to metals.", "A label such as C1 counts that element's sites, in the structure's order.", "The formation energy is relative to graphite, H₂ molecules, O₂ molecules, N₂ molecules and F₂ molecules.", "Our list of phases has no other structure of this formula, so none was compared.", "In a crystal of molecules, the gap in r²SCAN+rVV10 was typically 35 to 45% narrower than by G₀W₀ in our tests."], "values": {"formation_energy_eV_per_atom": -0.196, "energy_above_hull_meV_per_atom": 253, "cohesive_energy_eV_per_atom": 5.11, "band_gap_eV": 2.91, "gap_is_direct": false, "least_direct_gap_eV": 2.94, "density_g_per_cm3": 1.46, "volume_Å3_per_atom": 9.3, "magnetic_order": "none", "covalent_groups_of_non_metals_per_formula_unit": {"C14H12FNO2": 1}, "dimensions_of_bonding": 0, "is_polar": true, "nearest_neighbours_Å": {"H–O": 1.01, "C–H": 1.08, "C–N": 1.29, "C–O": 1.34, "C–F": 1.35, "C–C": 1.37}, "neighbours": {"C1, C2, C3, C7, C8, C9 and C10": "1 H at 1.08 Å and 2 C at 1.37 to 1.41 Å (C–C–C 118 to 121°)", "C4 and C14": "1 O at 1.34 to 1.35 Å and 2 C at 1.39 to 1.42 Å", "C5": "3 H at 1.09 Å and 1 O at 1.43 Å", "C6": "1 F at 1.35 Å and 2 C at 1.38 Å", "C11": "1 N at 1.40 Å and 2 C at 1.40 Å", "C12": "1 H at 1.10 Å, 1 N at 1.29 Å and 1 C at 1.43 Å (N–C–C 122°)", "C13": "3 C (1 at 1.40, 1 at 1.42 and 1 at 1.43 Å)", "H1, H2, H3, H4, H5, H6, H7, H8, H9, H11 and H12": "1 C at 1.08 to 1.10 Å", "H10": "1 O at 1.01 Å, facing 1 N at 1.64 Å (O–H···N 151°)", "O1": "2 C at 1.35 and 1.43 Å (118° apart)", "O2": "1 H at 1.01 Å and 1 C at 1.34 Å", "N": "2 C at 1.29 and 1.40 Å (120° apart)", "F": "1 C at 1.35 Å"}, "lowest_mixture_of_other_formulas": [{"formula": "C", "share_of_atoms": 0.433}, {"formula": "H2O", "space_group": "R-3", "share_of_atoms": 0.2, "formation_energy_eV_per_atom": -1.067, "structure_is_from": "the Materials Project"}, {"formula": "NH4F", "space_group": "P-43m", "share_of_atoms": 0.2, "formation_energy_eV_per_atom": -0.962, "structure_is_from": "our own calculations"}, {"formula": "CH4", "space_group": "I-43m", "share_of_atoms": 0.167, "formation_energy_eV_per_atom": -0.258, "structure_is_from": "the Materials Project"}], "energy_above_that_mixture_meV_per_atom": 253}, "structure": {"cell": {"a": 13.068, "b": 6.975, "c": 6.174, "beta": 97.64}, "sites": [["C", "2a", 0, 0.1548, 0], ["C", "2a", 0.0189, 0.3174, 0.5929], ["C", "2a", 0.0958, 0.166, 0.932], ["C", "2a", 0.1051, 0.2492, 0.7282], ["C", "2a", 0.2197, 0.3579, 0.4861], ["C", "2a", 0.4435, 0.2517, 0.0462], ["C", "2a", 0.4498, 0.174, 0.842], ["C", "2a", 0.5282, 0.3259, 0.1775], ["C", "2a", 0.5453, 0.1711, 0.767], ["C", "2a", 0.6238, 0.3189, 0.1027], ["C", "2a", 0.6332, 0.2404, 0.8973], ["C", "2a", 0.8119, 0.1997, 0.9401], ["C", "2a", 0.9108, 0.2156, 0.8659], ["C", "2a", 0.9214, 0.2943, 0.6579], ["H", "2a", 0.0243, 0.3816, 0.4352], ["H", "2a", 0.1648, 0.1135, 0.0307], ["H", "2a", 0.1788, 0.7089, 0.8396], ["H", "2a", 0.1954, 0.5067, 0.4967], ["H", "2a", 0.3024, 0.352, 0.4807], ["H", "2a", 0.381, 0.1167, 0.7467], ["H", "2a", 0.5193, 0.3883, 0.3347], ["H", "2a", 0.5533, 0.8885, 0.108], ["H", "2a", 0.6912, 0.3788, 0.201], ["H", "2a", 0.7765, 0.3144, 0.5985], ["H", "2a", 0.8105, 0.8465, 0.6094], ["H", "2a", 0.9919, 0.904, 0.6595], ["O", "2a", 0.2023, 0.2555, 0.6777], ["O", "2a", 0.8381, 0.3462, 0.521], ["N", "2a", 0.7274, 0.2379, 0.8131], ["F", "2a", 0.351, 0.2531, 0.1221]], "relaxed_in": "r²SCAN+rVV10", "before_relaxation": {"source": "a measured one from the Crystallography Open Database", "space_group": "Pc", "cell": {"a": 13.181, "b": 7.178, "c": 6.43, "beta": 97.97}, "sites": [["C", "2a", 0, 0.1622, 0], ["C", "2a", 0.0145, 0.3088, 0.6051], ["C", "2a", 0.0936, 0.1753, 0.9334], ["C", "2a", 0.1012, 0.2496, 0.7341], ["C", "2a", 0.2131, 0.3356, 0.4896], ["C", "2a", 0.4502, 0.253, 0.0679], ["C", "2a", 0.4535, 0.1793, 0.872], ["C", "2a", 0.5349, 0.3225, 0.1913], ["C", "2a", 0.5467, 0.1755, 0.7974], ["C", "2a", 0.6282, 0.3161, 0.1165], ["C", "2a", 0.6353, 0.2418, 0.9199], ["C", "2a", 0.8125, 0.202, 0.9486], ["C", "2a", 0.9103, 0.2156, 0.8721], ["C", "2a", 0.9194, 0.2882, 0.6708], ["H", "2a", 0.02, 0.3621, 0.4753], ["H", "2a", 0.1521, 0.1352, 0.0195], ["H", "2a", 0.175, 0.7339, 0.8772], ["H", "2a", 0.1901, 0.4626, 0.4834], ["H", "2a", 0.2846, 0.3317, 0.4762], ["H", "2a", 0.3946, 0.1333, 0.7919], ["H", "2a", 0.5297, 0.373, 0.3226], ["H", "2a", 0.5506, 0.8717, 0.1641], ["H", "2a", 0.6866, 0.3618, 0.1984], ["H", "2a", 0.7852, 0.324, 0.5982], ["H", "2a", 0.8106, 0.8356, 0.5864], ["H", "2a", 0.9958, 0.8834, 0.6339], ["O", "2a", 0.1975, 0.2567, 0.6842], ["O", "2a", 0.8356, 0.3387, 0.5374], ["N", "2a", 0.7281, 0.2402, 0.8319], ["F", "2a", 0.3584, 0.2581, 0.1423]]}}, "measured": ["Measured at 296 K: a = 13.181 Å, b = 7.178 Å, c = 6.430 Å and β = 97.97° (Albayrak et al., Acta Crystallographica E, 2010; COD 2224873). The relaxed volume is 7.4% smaller. In the measured cell, the relaxed fractional coordinates put every atom but H within 0.20 Å of its measured place, and every H within 0.37 Å. A measured place of H is often rough, above all where it was found with X-rays, which hardly see H and put it too near the atom that it is bonded to."], "notes_on_the_results": {"notes": ["DFT reaches this structure both by itself and after a learned potential has taken the relaxation's first steps. No distortion of lower symmetry was looked for, except any that an order of spins or orbitals brings, so the crystal may be unstable against one.", "Its volume ends 7% smaller than in the measured structure from which it began. The calculation leaves out thermal and zero-point expansion.", "The strongest bonds, judged by their lengths, form separate C₁₄H₁₂O₂NF groups, and the shortest contact between those is H–H at 2.26 Å. Between atoms other than H it is C–F at 3.09 Å.", "The NH₄F in the mixture lies 11 meV per atom below a measured form, which is in space group P6_3mc (COD 2107259).", "No moments survive from a start with parallel spins.", "The band gap is indirect, from the zone-boundary point k = (0.5, 0, 0) to the zone-boundary point k = (0, 0.5, 0). The least direct gap lies at a point near k = (0, 0.32, 0). Here k is in the reciprocal axes of the conventional cell."]}, "run_times": {"relaxation_and_ground_state": ["The learned potential PET-MAD, first guess at the structure, which DFT may not use (60 atoms): 31 s on 4 vCPUs (Intel Xeon).", "r²SCAN+rVV10 single point, 2 runs (60 atoms, 16 k-points, spin-polarised): 15 to 18 s each on 16 vCPUs (AMD EPYC).", "r²SCAN+rVV10 relaxation, 4 runs (60 atoms): from 14 s (12 k-points, 6 steps) to 39 s (16 k-points, 13 steps) on 16 vCPUs (AMD EPYC), summing to 1.7 min.", "r²SCAN+rVV10 single point with band energies, 2 runs (60 atoms, 24 k-points): 22 s (bands at 25 k-points) and 25 s (bands at 56 k-points) on 16 vCPUs (AMD EPYC).", "Together these used 51 vCPU-minutes."]}}